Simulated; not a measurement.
{"formula": "Y3Mg2Rh3Zn", "space_group": "Amm2", "property": "orbital make-up of the electronic states", "method": {"name": "r²SCAN, with Löwdin's projections of the states", "program": "our DFT code", "known_error": "In our tests on 61 crystals, our DFT code and VASP agreed within 0.05 eV on a centre and 1 point on a share nine times in ten, but another choice of orbitals often changes a share by 10 to 60% of itself, and typically moves a centre by 0.1 eV, or by 0.3 for an early metal's d and 0.7 for a metal's p."}, "notes": ["Our DFT code projects the states on free atoms' orbitals, made orthogonal by Löwdin's method, and our own script averages over energy, so counts and shares are approximate.", "A shell's centre is the mean energy of the middle 80% of its filled states, over all its element's atoms, and its marks are the means around their 10% and 90% points. Its count includes its share of the bonds, so a formally empty shell has one too.", "In our tests against measurement (in arXiv:1505.05245 and arXiv:2007.11150), r²SCAN put the d states of Zn and Cd 1.6 to 3.2 eV too high.", "Energies are from the Fermi level, and states are counted down to −12 eV, or −17 for Y 4d and Zn 3d. A shell may have gaps between its marks, so its centre is a mean and needn't be a level. Weight in a distant band can pull a mark far out, and the centre too.", "Densities of states are of both spins, and are converged to about 5%, except beside narrow peaks and in dips. Those at the Fermi level are averaged over about 0.1 eV, so beside a steep edge they take in its tail.", "The rest of the states lies in shells that aren't named, such as most elements' outer s, or in no orbital, as between the atoms. Most metals' empty p shells aren't projected on, so their neighbours' counts and shares take in part of that weight.", "The d shell of Y is wide enough to take in part of the neighbours' states, so its weight in the filled states and at the Fermi level can be too high."], "structure": {"cell": {"a": 3.981, "b": 12.5, "c": 7.21}, "sites": [["Y", "2a", 0, 0, 0], ["Y", "4d", 0, 0.2008, 0.3645], ["Mg", "4e", 0.5, 0.1198, 0.6953], ["Rh", "2a", 0, 0, 0.561], ["Rh", "4e", 0.5, 0.1666, 0.0735], ["Zn", "2b", 0.5, 0, 0.329]], "relaxed_in": "r²SCAN", "starting_structure": "a calculated one from the Open Quantum Materials Database"}, "values": {"filled_shells": {"Y 4d": {"electrons_per_atom": 2.1, "centre_eV": -2.35, "lower_mark_eV": -4.1, "upper_mark_eV": -0.5}, "Rh 4d": {"electrons_per_atom": 8.7, "centre_eV": -2.38, "lower_mark_eV": -3.3, "upper_mark_eV": -1.5}, "Zn 3d": {"electrons_per_atom": 10.0, "centre_eV": -7.24, "lower_mark_eV": -7.3, "upper_mark_eV": -7.2}}, "states_at_the_fermi_level_per_eV_per_atom": 0.49, "mean_states_per_eV_per_atom_in_ranges_from_the_fermi_level": {"−1.5 to 0 eV": 0.43, "−0.3 to 0 eV": 0.38, "0 to 0.3 eV": 0.66, "0 to 1.5 eV": 0.7}, "shares_at_the_fermi_level_percent": {"Y 4d": 45, "Rh 4d": 19, "the rest": 36}, "states_at_the_fermi_level_per_eV_per_atom_of_its_element": {"Y 4d": 0.66, "Rh 4d": 0.29, "Zn 3d": 0.008}}, "ground_state": {"method": "r²SCAN", "program": "our DFT code", "energy_above_hull_meV_per_atom": 8, "magnetic_order": "none"}, "notes_on_the_results": {"notes": ["Within 1.5 eV of the Fermi level the density of states, per eV and atom and averaged over about 0.1 eV, is highest (0.78) at +1.15 eV. Within 1.5 eV of the Fermi level it is lowest (0.27) at −0.35 eV."]}, "run_times": {"this_property": ["Our DFT code, r²SCAN single point with density of states (9 atoms, 324 k-points, 2,057-point k-mesh for the density of states): 43 s on 16 vCPUs (AMD EPYC)."]}}